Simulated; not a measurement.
{"material": "amorphous Ta₆₄Y₃₁Ti₅ oxide", "family": "amorphous high-κ oxides", "design": {"base": "Ta", "second": "Y", "second_percent": 31, "third": "Ti", "third_percent": 5, "fourth": null, "fourth_percent": 0, "nitrogen": 0}, "nominal_atomic_percent": {"O": 68.4, "Ta": 20.22, "Ti": 1.58, "Y": 9.79}, "method": "The learned potential PET-MAD-S 1.6 cooled 6 melts of about 100 atoms (starting temperature 4400 to 4500 K) at 96 to 99 K/ps, with its pressure corrected to DFT's, to 45% of their starting temperature, and then to 300 K in a few ps. r²SCAN+rVV10 then relaxed each glass's atoms and volume at 0 K. Springs kept the hot anions from pairing. So fast a quench leaves more disorder than a real glass has, and the composition may really crystallise or unmix. VASP then calculated the cells in r²SCAN+rVV10 at one k-point, without spin. A learned potential proposes how the ions follow a strain or a field, and directions in which it slides are pinned. That can leave one cell's modulus a fifth too high. The moduli are Voigt's averages, an upper bound. Neighbours are counted within 1.32 times the cation's usual distance to its three nearest anions, and their means are over the cations. The mean bond length averages each kind of bond's median. The formation energy is from the elements' crystals and molecules, with no correction. The electrons' responses are plain r²SCAN's. The spectrum is of independent electrons on a finer mesh, with the empty bands raised by HSE06's shift. Tauc's line is fitted where α is 30,000 to 200,000 per cm, and no gap is given where it ends well below the cells' lowest transitions. The index is at 633 nm, from ε∞ in a finite field, with that spectrum's dispersion.", "check_against_measurements": {"summary": "Against measurements on dense films and bulk glasses of oxides and oxynitrides, this method's mean error, and its root-mean-square error in a change, were: density 1% low and 5% (45 cases); Young's modulus 18% low and 21% (29 cases); index 1% high and 3% (34 cases); dielectric constant κ 3% low and 37% (76 cases); Tauc gap 13% low and 23% (31 cases, and 1 with no value). Over amorphous materials of all sorts, they were 1% high and 2% for 50 bond lengths, and 1% high and 13% for 53 coordination numbers. No formation energy or thermal conductivity was compared.", "properties": {"density": {"bar": "met", "least_change_taken_as_resolved": "12%"}, "Young's modulus": {"bar": "missed, with an error in a change of 21% (23% among films), against a bar of 11% and 64% for predicting no change", "least_change_taken_as_resolved": "26%"}, "refractive index": {"bar": "missed, with an error in a change of 4.1% among films, against a bar of 3.5% and 19% for predicting no change", "least_change_taken_as_resolved": "7%"}, "dielectric constant κ": {"bar": "missed, with an error in a change of 37% (45% among films), against a bar of 15% and 90% for predicting no change", "least_change_taken_as_resolved": "57%"}, "Tauc gap": {"bar": "missed, with an error in a change of 23%, against a bar of 9% and 39% for predicting no change", "least_change_taken_as_resolved": "26%"}, "mean bond length": {"bar": "missed, with an error in a change of 2.7% among films, against a bar of 2% and 22% for predicting no change", "least_change_taken_as_resolved": "4%"}, "mean coordination number": {"bar": "missed, with an error in a change of 13% (15% among films), against a bar of 10% and 69% for predicting no change", "least_change_taken_as_resolved": "17%"}}}, "density_g_per_cm3": {"mean": 6.885, "standard_error": 0.131, "cells": 6}, "youngs_modulus_gpa": {"mean": 91.296, "standard_error": 5.211, "cells": 6}, "refractive_index": {"mean": 2.038, "standard_error": 0.02, "cells": 4}, "static_dielectric_constant": {"mean": 17.268, "standard_error": 1.195, "cells": 4}, "tauc_gap_ev": {"mean": 4.893, "standard_error": 0.047, "cells": 4}, "mean_coordination": {"mean": 5.963, "standard_error": 0.062, "cells": 6}, "mean_bond_length_angstrom": {"mean": 2.084, "standard_error": 0.005, "cells": 6}, "formation_energy_ev_per_atom": {"mean": -3.295, "standard_error": 0.009, "cells": 6}, "neighbours": {"O": {"Ta": {"number": 1.65, "median_distance_angstrom": 1.963}, "Ti": {"number": 0.124, "median_distance_angstrom": 1.904}, "Y": {"number": 0.983, "median_distance_angstrom": 2.31}}, "Ta": {"O": {"number": 5.603, "median_distance_angstrom": 1.963}}, "Ti": {"O": {"number": 5.1, "median_distance_angstrom": 1.904}}, "Y": {"O": {"number": 6.847, "median_distance_angstrom": 2.31}}}, "spectrum": {"note": "Near and below the gap it includes the defect states that so fast a quench leaves.", "photon_energy_ev": [3.9, 4.4, 4.9, 5.4, 5.9, 6.4, 6.9, 7.4, 7.9], "epsilon_2": [0.0, 0.0, 0.039, 0.58, 2.09, 3.731, 4.561, 5.104, 4.883]}, "notes_on_the_results": {"remarks": ["HSE06's highest filled and lowest empty levels at Γ, which may be a defect's, lie 5.03, 4.81, 4.77, 4.78 eV apart in the cells. It puts the six levels on each side of the gap 1.10 eV further apart, on average, than r²SCAN does.", "Tauc's line is fitted to the cells' mean r²SCAN spectrum of independent electrons, raised by that much, where α is 30,000 to 200,000 cm⁻¹. α first reaches 10,000 cm⁻¹ at 5.05 eV and 100,000 cm⁻¹ at 5.55 eV.", "The cells' own indices are 1.990, 2.056, 2.020, 2.084, and those cells' mean density is 6.814 g/cm³."]}, "run_times": ["melt and quench on the learned potential PET-MAD-S 1.6, 6 runs (98 to 102 atoms): 4,743 to 9,169 s each on 4 vCPUs (AMD EPYC, Intel Xeon).", "r²SCAN+rVV10 relaxation in VASP, 6 runs (98 to 102 atoms): 341 to 1,419 s each on 16 vCPUs (AMD EPYC, Intel Xeon).", "r²SCAN response to a field in VASP, 4 runs (98 to 102 atoms): 1,081 to 5,008 s each on 16 vCPUs (AMD EPYC, Intel Xeon).", "r²SCAN response to a field in VASP (again, by damped steps, as the Born charges had missed their sum rule), 2 runs (101 to 102 atoms): 3,210 to 3,548 s each on 16 vCPUs (AMD EPYC, Intel Xeon).", "r²SCAN+rVV10 force constants in VASP, 4 runs (98 to 102 atoms): 648 to 1,280 s each on 16 vCPUs (AMD EPYC, Intel Xeon).", "r²SCAN+rVV10 elastic constants in VASP, 6 runs (98 to 102 atoms): 966 to 1,428 s each on 16 vCPUs (AMD EPYC, Intel Xeon).", "HSE06 levels in VASP, 4 runs (98 to 102 atoms): 157 to 485 s each on 16 vCPUs (AMD EPYC, Intel Xeon).", "r²SCAN optical spectrum in VASP, 4 runs (98 to 102 atoms): 543 to 829 s each on 16 vCPUs (Intel Xeon)."]}